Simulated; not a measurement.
{"formula": "ZrCrSi", "space_group": "Pnma", "property": "electron–phonon coupling and superconductivity", "method": {"name": "An attempt at harmonic phonons and their coupling to the electrons by linear response in r²SCAN, without spin–orbit coupling, and then at the isotropic Eliashberg equations, with an assumed μ* of 0.13, the conventional value (arXiv:cond-mat/9604124), which we take at the phonons' root mean square energy", "program": "dft", "known_error": "In our tests on 39 superconductors it gave 0.3 to 5.5 times the measured transition temperature, and typically 1.3 times, on 20 its λ was typically 1.5 times the value inferred from experiment, and a few metals that hardly superconduct, or don't, got transitions of up to 12 K."}, "notes": ["With an eighth of the points on the mesh for the Fermi surface, λ comes out within 1%, and the transition within 0.1 K. The full mesh's density of states is within 3% of the converged one. The phonons' own mesh wasn't refined. At q = (0, 0, 0.5), q = (0, 0.5, 0.5), q = (0.5, 0, 0) and q = (0.5, 0.5, 0) in the reciprocal axes of the cell that is given, where a distortion would double the primitive cell, the phonons are merely interpolated, so an instability there could be missed.", "In our test, V and two compounds of Ni got three to five times their measured transitions, and other crystals that are rich in V, Cr or Ni may too.", "The remaining notes are on the crystal's structure and ground state.", "A real form can lie above another if it is made at high pressure or temperature. DFT can also misrank two forms, as r²SCAN puts rutile above anatase, and hcp Co above bcc.", "r²SCAN puts the magnetic metals Cr, Fe and Co too low in energy beside many of their compounds, so one that has been made can seem unstable, most of all where that element is among its competing phases.", "r²SCAN can give a metal moments that are too large, or that the real one lacks, and can choose the wrong order.", "r²SCAN's large moments on Cr made several metals' volumes over 5% too large in our tests."], "caution": "Some of these results are doubtful; see the notes after them.", "values": {"electron_phonon_coupling_lambda": null, "superconducting_temperature_K": null}, "structure": {"cell": {"a": 6.721, "b": 3.7, "c": 7.93}, "sites": [["Zr", "4c", 0.0324, 0.25, 0.1709], ["Cr", "4c", 0.1309, 0.25, 0.5586], ["Si", "4c", 0.2631, 0.25, 0.8643]], "relaxed_in": "r²SCAN", "starting_structure": "a calculated one from the Materials Project"}, "ground_state": {"method": "r²SCAN", "program": "dft", "energy_above_hull_meV_per_atom": 25, "magnetic_order": "antiferromagnetic"}, "notes_on_the_results": {"notes": ["No value is given. The ground state has moments, which a run in PBEsol didn't keep, and this calculation is of the crystal without them.", "The run's numbers follow all the same. They may be far off.", "The DFT code relaxed the crystal again in r²SCAN, where its volume is 6.0% smaller and its cell's proportions change by 7%. Linear response gave its harmonic phonons and their coupling to the electrons, on a mesh that stands for a supercell 13 Å wide. The electrons' smearing of 0.4 eV, with which the phonons were calculated, can hide a weak charge-density wave. For the sums over the Fermi surface, the phonons and their coupling were interpolated onto a much denser mesh.", "Coupling: λ = 0.35, with 0.52 states per eV per atom at r²SCAN's Fermi level. The phonons that couple have a logarithmic mean of 22.6 meV and a root mean square of 26.1 meV, so λ⟨ω²⟩ = 238 meV². That product goes inversely as the mass of the atoms that move, so it weighs light atoms most, and compares the strength of scattering only between crystals of like masses. The highest phonon is 51.1 meV.", "Phonons under 23.0 meV give half of λ. By wavevector, the 41% of the zone that couples most strongly gives half. The three lowest of the 36 branches give 18%. By the atoms that move, Zr gives 0.15, Cr gives 0.14 and Si gives 0.06.", "Transition: the isotropic Eliashberg equations give 0.12 K with an assumed repulsion of μ* = 0.13 at the phonons' root mean square energy, 0.41 K with 0.10 and none down to 0.1 K with 0.16. McMillan's formula gives 0.14 K, and Allen and Dynes's 0.14 K.", "The anisotropic equations, which let the gap vary over the Fermi surface as it can in a clean crystal, and follow the density of states away from the Fermi level, give 0.15 K. At a quarter of that temperature, the middle 90% of the states at the Fermi level have gaps of 0.018 to 0.028 meV, a spread of 45% of their mean. With a transition under 1 K, that spread is unsure, and isn't among the values.", "The coupling makes the electrons 1 + λ = 1.35 times as heavy, and with that their heat capacity over the temperature is γ = 4.98 mJ/(mol K²) per formula unit. The bands alone give a plasma energy of E = 2.5 eV and a Fermi speed of v = 0.27 × 10⁶ m/s, in the mean over directions. Without defects, the London penetration depth is then ħc√(1 + λ)/E = 91 nm. Mitrović's fit gives a superconducting gap of Δ = 0.0187 meV for the isotropic transition, and so a coherence length of ħv/(πΔ(1 + λ)) = 2240 nm.", "The remaining notes are on the crystal's structure and ground state.", "The crystal lies 25 meV per atom above another structure of this formula, one built by analogy with a form of ZrVSi, in space group P4/nmm."]}, "run_times": {"this_property": ["r²SCAN single point, 2 runs (12 atoms): 10 s (54 k-points) and 14 s (480 k-points) on 4 vCPUs.", "r²SCAN relaxation, 2 runs (12 atoms): 5 s (216 k-points, 4 steps) and 6 s (200 k-points, 6 steps) on 16 vCPUs (AMD EPYC).", "r²SCAN DFPT electron–phonon coupling with its ground state, Boltzmann resistivity and Eliashberg equations (12 atoms, 216 k-points, 8-point q-mesh, 4,096-point fine k- and q-mesh): 29 min on 60 vCPUs (AMD EPYC).", "Together these used 29 vCPU-hours."]}}